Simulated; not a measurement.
{"fragment": "Rh(CH3C(O)CHC(CH2)O)(acac)2", "formula": "RhC15H20O6", "covered_by": "Si*, 25 in the cell, or 15.9 a nm²", "abbreviations": {"acac": "acetylacetonate, C5H7O2"}, "face": "Rh(111)", "about": "Part of a network of reactions for the thermal atomic layer deposition of Rh on itself. The slab was cut from the crystal at rev-vdW-DF2's lattice (a = 3.811 Å), and is 6.6 Å thick, with its lowest 50% of atoms held. In rev-vdW-DF2's tests of this slab with Cl, CO and an adatom, a finer k-mesh than the energies' moved an energy of adsorption by up to 0.01 eV (0.6%), a wider cell (where the site was the same) by 0.04 eV (2.1%), and more held layers by 0.06 eV (3.0%), where the percentages are of those energies' mean size. The clean slab has no moment in rev-vdW-DF2, but r²SCAN+rVV10 has a magnetic state that is 3 meV an atom lower, which isn't used.", "method": "Plane-wave PAW DFT in our DFT code. rev-vdW-DF2 made the structures and vibrations, from starts that learned potentials proposed, and r²SCAN+rVV10, optB88-vdW and RPBE are single points on those structures. optB88-vdW is close kin to rev-vdW-DF2, so their agreement shows little. RPBE has no dispersion, so it binds large fragments too weakly, to the slab and to each other. A star marks what is adsorbed. Energies are electronic, with no zero-point energy unless they say so. PET-MAD ran with D3 dispersion. The slab is Rh100, with its lowest 50 atoms held, in a cell of 1.57 nm² by 30 Å, with a dipole correction. Its k-mesh is 2×2 shifted for structures and 3×3 for energies, which are extrapolated from a Gaussian smearing of 0.2 eV. Each energy had a search for lower electronic states. rev-vdW-DF2's also tested for a magnet, and the other methods have spin only where it found one. In a bond or a structure the slab's atoms are marked (s) and the layer's (l), and z is from the slab's highest atom under the layer alone. Atoms count as bonded within 1.22 times the sum of their covalent radii plus 0.1 Å, and hollows of different stacking aren't told apart. Wavenumbers are with the slab held still, so by the reduced mass the stretch of a bond to one of its atoms is too low, by up to about half where that atom is much the lighter. The layer is held still too, so the stretch of a heavy atom's bond to one of its light atoms can be several times too low. The layer serves as the surface. Its atoms stay near their places in the lowest arrangement found in which all touch the slab, and none of the slab's moves by over about 1.8 Å. Each energy is taken against that layer alone. Whatever the equation names is added to the whole layer. Whether such a layer would form, or last at a process's temperature, isn't tested here.", "the_layer_alone_in_rev-vdW-DF2": {"copies_by_their_bonds": {"Si to 3 Rh": 25}, "contacts_of_bonding_length_between_copies": {"Si–Si": 75}}, "known_errors": ["Against 9 binding energies of H, O and small molecules on Ru, Rh and Ir, derived from measurements, the mean absolute error was 0.33 eV (29% of the mean size) in rev-vdW-DF2, 0.49 (43%) in r²SCAN+rVV10, 0.33 (29%) in optB88-vdW and 0.29 (25%) in RPBE. In rev-vdW-DF2, all of them were too strong. RPBE's error is mostly that of NH₃ and two alkanes, which it binds too weakly or not at all. In rev-vdW-DF2, 7 differences between them of over 0.2 eV (0.61 on average) were 25% off, and 100% had the right sign. So rev-vdW-DF2 missed our pass mark (0.2 eV and 25%, with differences under 50% off and 85% right in sign). Trends between faces are barely tested. No measured case had a halogen, a precursor or a large ligand, or was on Mo or a compound.", "In all 26 whole reactions that were checked against tabulated enthalpies (of metal halides, carbonyls and RuO₄), all four methods put the way from the gaseous precursor to the film too far uphill, by a mean 1.6 to 1.9 eV a molecule (47% to 57% of the mean size). Their spread doesn't show this error, and how it's shared among the steps is unknown.", "That check is of clean faces. Among spectators only two values were checked, water's binding among O on Ru and CO's barrier to burning among O on Rh (with 0.44 of a layer, against the measured 0.5), and the mean absolute error was 0.18 eV (20% of the mean size) in rev-vdW-DF2, 0.33 (37%) in r²SCAN+rVV10, 0.18 (21%) in optB88-vdW and 0.27 (30%) in RPBE. These are too few for a pass.", "A lower arrangement may exist. A fragment that is no step's reactant has seldom had such a start.", "Of 161 random states and tops on covered faces, a search twice as long from another seed found one lower by over 0.1 eV for 29 (18%), by 1.12 eV at most, and only a higher one for 25. It found one for 1 of the 2 that had none.", "In 14 random cases with no spin in the narrower cells, VASP's r²SCAN+rVV10 gave the saddles' heights over their two ends within 0.008 eV of this program's on average (1.0% of their mean size), and 0.04 eV at worst."], "search": "The learned potential PET-MAD relaxed 112 starts, and then 96 changes to the lowest. Another learned potential relaxed the lowest again, with more starts. DFT relaxed 4 of the proposed structures.", "reaction": "Rh(solid) + 15 CH4(g) + 6 H2O(g) → Rh(CH3C(O)CHC(CH2)O)(acac)2* + 26 H2(g)", "its_energy_eV": {"covered": {"rev-vdW-DF2": 14.6, "r²SCAN+rVV10": 15.51, "optB88-vdW": 13.88, "RPBE": 21.33, "range": "7.45 eV, 46% of their mean size (1.63 eV without RPBE)", "signs": "agree"}, "clean": {"rev-vdW-DF2": 13.6, "r²SCAN+rVV10": 14.45, "optB88-vdW": 13.03, "RPBE": 21.81}}, "rise_from_the_clean_face_eV": {"rev-vdW-DF2": 1.0, "r²SCAN+rVV10": 1.05, "optB88-vdW": 0.85, "RPBE": -0.48, "range": "1.53 eV, 181% of their mean size (0.20 eV without RPBE)", "signs": "differ, but only by RPBE's"}, "in_rev-vdW-DF2": {"bonded": "Rh to 1 Si; C to 1 Si (×3); O to 1 Si (×3); O to 2 Si", "bonded_on_the_clean_face": "Rh to 1 Rh; C to 1 Rh (×8); O to 1 Rh (×5)", "bonds_to_the_slab_Å": {"Rh1–Si(l)": [2.23], "C2–Si(l)": [1.96], "C5–Si(l)": [2.02], "O6–Si(l)": [1.66], "O14–Si(l)": [1.72], "C33–Si(l)": [2.02], "O34–Si(l)": [1.69], "O42–Si(l)": [1.75, 1.99]}, "own_bonds_Å": {"C2–C5": 1.51, "C5–O6": 1.44, "C5–C7": 1.49, "C7–C9": 1.35, "C9–C10": 1.49, "Rh1–O14": 2.35, "C9–O14": 1.4, "C15–C19": 1.51, "Rh1–O20": 2.2, "C19–O20": 1.27, "C19–C21": 1.41, "C21–C23": 1.4, "C23–C24": 1.51, "Rh1–O28": 2.15, "C23–O28": 1.28, "C29–C33": 1.53, "C33–O34": 1.45, "Rh1–C35": 2.02, "C33–C35": 1.51, "Rh1–C37": 2.08, "C35–C37": 1.44, "C37–C38": 1.5, "C37–O42": 1.45}, "bader_charge_e": -5.32, "bader_charges_e": {"Rh1": 0.33, "C2": -0.58, "C5": -0.05, "O6": -1.31, "C7": -0.01, "C9": 0.45, "C10": 0.04, "O14": -1.33, "C15": 0.0, "C19": 0.78, "O20": -1.13, "C21": -0.08, "C23": 0.76, "C24": 0.01, "O28": -1.11, "C29": 0.02, "C33": -0.07, "O34": -1.31, "C35": -0.06, "C37": 0.29, "C38": 0.03, "O42": -1.42}, "work_function_eV": {"the_layer_alone": 5.15, "with_it": 4.0}, "structure_Å": "Rh1 0.00 0.00 4.15; C2 5.21 0.00 3.75; H3 5.05 -0.82 4.48; H4 6.08 0.60 4.06; C5 3.95 0.80 3.57; O6 2.93 -0.20 3.38; C7 3.50 1.77 4.61; H8 4.21 2.13 5.35; C9 2.25 2.29 4.59; C10 1.70 3.31 5.52; H11 1.42 4.21 4.96; H12 2.44 3.58 6.28; H13 0.79 2.93 6.01; O14 1.34 1.86 3.62; C15 -3.00 3.00 5.62; H16 -3.81 2.56 5.02; H17 -2.69 3.92 5.09; H18 -3.38 3.26 6.62; C19 -1.84 2.04 5.68; O20 -1.33 1.71 4.56; C21 -1.37 1.59 6.93; H22 -1.89 1.97 7.81; C23 -0.26 0.77 7.15; C24 0.19 0.50 8.57; H25 -0.45 0.99 9.31; H26 1.23 0.85 8.69; H27 0.20 -0.59 8.75; O28 0.46 0.21 6.25; C29 -2.83 -3.26 4.75; H30 -2.14 -4.06 5.09; H31 -3.68 -3.74 4.24; H32 -3.21 -2.72 5.63; C33 -2.07 -2.28 3.85; O34 -2.99 -1.22 3.48; C35 -0.94 -1.71 4.68; H36 -1.19 -1.63 5.75; C37 0.42 -2.03 4.34; C38 1.49 -2.49 5.29; H39 1.32 -3.55 5.56; H40 2.48 -2.40 4.83; H41 1.47 -1.86 6.19; O42 0.40 -2.87 3.15; Si(l) -0.15 -0.30 1.95; Si(l) 5.57 -0.79 1.99; Si(l) 4.17 1.87 1.87; Si(l) 2.59 -0.69 1.84; Si(l) 1.37 2.19 1.93; Si(l) -1.31 -3.04 2.15; Si(l) -2.97 -0.46 1.98; Si(l) 1.55 -2.93 1.83"}, "notes": ["Rh(CH3C(O)CHC(CH2)O)(acac)2* is bound differently on the clean face (Rh to 1 Rh; C to 1 Rh (×8); O to 1 Rh (×5)), so the two faces' values are of unlike states."], "run_times": ["a search for a fragment's layers with the learned potential PET-MAD (133 atoms): 6,800 s on 16 vCPUs (Intel Xeon).", "anneals by molecular dynamics, and relaxations with a learned potential, and not DFT (125 atoms): 88 s on one shared H100.", "relaxations with a learned potential, and not DFT, 2 runs (125 to 167 atoms): 2 to 56 s each on one shared H100.", "rev-vdW-DF2 relaxation of a slab in our DFT code, 8 runs (125 to 167 atoms): 75 to 1,989 s each on 16 vCPUs (AMD EPYC, Intel Xeon).", "rev-vdW-DF2 single point on a slab in our DFT code, with a search for lower electronic states, 2 runs (125 atoms): 73 to 1,546 s each on 16 vCPUs (AMD EPYC, Intel Xeon).", "a search for a fragment's poses with the learned potential PET-MAD (167 atoms): 3,089 s on 16 vCPUs (Intel Xeon).", "a run of our DFT code that needed more memory, 2 runs (125 to 167 atoms): 312 to 439 s each on 16 vCPUs (AMD EPYC).", "rev-vdW-DF2 single point on a slab in our DFT code, with a search for lower electronic states, 2 runs (125 to 167 atoms): 840 to 1,468 s each on 32 vCPUs (Intel Xeon).", "r²SCAN+rVV10 single point on a slab in our DFT code, with a search for lower electronic states, 2 runs (125 to 167 atoms): 394 to 540 s each on 16 vCPUs (AMD EPYC).", "optB88-vdW single point on a slab in our DFT code, with a search for lower electronic states, 2 runs (125 to 167 atoms): 126 to 248 s each on 16 vCPUs (AMD EPYC, Intel Xeon).", "RPBE single point on a slab in our DFT code, with a search for lower electronic states, 2 runs (125 to 167 atoms): 186 to 390 s each on 16 vCPUs (Intel Xeon).", "rev-vdW-DF2 force constants of an adsorbate by finite differences in our DFT code, 7 runs (167 atoms): 1,839 to 7,037 s each on 16 vCPUs (AMD EPYC, Intel Xeon)."]}